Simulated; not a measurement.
{"formula": "Th3N4", "space_group": "R-3m", "property": "relaxed structure and ground state", "method": {"name": "revPBE", "program": "dft", "in_general": "The crystal is relaxed with density functional theory in a plane-wave PAW code, using revPBE, a GGA functional, with spin. DFT starts from a learned potential's guess (PET-MAD or PET-OMat) where that lies near the starting structure, and from the starting structure too where the guess goes far. A few collinear magnetic orders are tried wherever a moment survives, and the relaxation keeps the starting symmetry unless such an order lowers it. All this is at 0 K, for perfectly ordered crystals, without zero-point energy, spin–orbit coupling, a Hubbard U or long-range dispersion forces."}, "notes": ["Thorium has no stable isotope, so this crystal is radioactive."], "values": {"volume_Å3_per_atom": 17.27, "density_g_per_cm3": 10.33, "formation_energy_eV_per_atom": -1.453, "band_gap_eV": 1.51, "least_direct_gap_eV": 1.95, "magnetic_order": "none"}, "structure": {"cell": {"a": 3.889, "c": 27.693}, "sites": [["Th", "3a", 0, 0, 0], ["Th", "6c", 0, 0, 0.2217], ["N", "6c", 0, 0, 0.1326], ["N", "6c", 0, 0, 0.3769]], "relaxed_in": "revPBE", "starting_structure": "a measured one from the Crystallography Open Database", "before_relaxation": {"space_group": "R-3m", "cell": {"a": 3.875, "c": 27.39}, "sites": [["Th", "3a", 0, 0, 0], ["Th", "6c", 0, 0, 0.2221], ["N", "6c", 0, 0, 0.132], ["N", "6c", 0, 0, 0.3766]]}}, "measured": ["Measured at an unlisted temperature: a = 3.875 Å and c = 27.390 Å (Bowman and Arnold, Acta Crystallographica B 27, 243, 1971; COD 2107066). The relaxed volume is 1.8% larger. In the measured cell, the relaxed fractional coordinates put every atom within 0.02 Å of its measured place."], "notes_on_the_results": {"notes": ["Relaxed Th₃N₄: space group R-3m, 7 atoms in the primitive cell, 17.27 Å³ per atom, 10.33 g/cm³", "Neighbours: Th1 has 6 N at 2.55 Å and 12 Th (6 at 3.82 and 6 at 3.89 Å) [ThN₆ octahedron, angles 81 to 99°]. Th2 has 7 N (3 at 2.32, 1 at 2.47 and 3 at 2.93 Å) and 12 Th (3 at 3.79, 3 at 3.82 and 6 at 3.89 Å). N1 has 4 Th (3 at 2.32 and 1 at 2.47 Å). N2 has 6 Th (3 at 2.55 and 3 at 2.93 Å).", "Formation energy: −1.453 eV per atom, from fcc Th (space group Fm-3m) and N₂ molecules.", "Magnetism: no moments survive from a start with parallel spins.", "Band gap (revPBE): 1.51 eV, indirect, from a point near k = (0.31, 0.35, 0.81) to the zone-boundary point k = (0, 0.5, 1). The least direct gap is 1.95 eV, at a point near k = (0.27, 0.36, 1). Here k is in the reciprocal axes of the conventional cell."]}, "run_times": {"this_calculation": ["revPBE single point, 2 runs (7 atoms): 5 s (100 k-points, spin-polarised) and 9 s (432 k-points) on 4 vCPUs (AMD EPYC).", "revPBE relaxation (7 atoms, 100 k-points, 6 steps): 6 s on 4 vCPUs (AMD EPYC).", "revPBE single point with band energies, 3 runs (7 atoms, 100 k-points): from 5 s (bands at 19 k-points) to 11 s (bands at 61 k-points) on 4 vCPUs (AMD EPYC), summing to 23 s.", "Together these used 2.9 vCPU-minutes."]}}